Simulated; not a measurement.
{"formula": "Pt2Al3", "space_group": "P-3m1", "property": "formation and cohesive energy", "units": {"formation energy": "eV per atom", "cohesive energy": "eV per atom"}, "notes": ["These energies are for 0 K, without zero-point motion, and without spin–orbit coupling unless their method names it.", "The starting structure is a calculated one from the Materials Project, with 5 atoms in the primitive cell.", "A method without structure_from relaxed the crystal itself. Its time sums all of its runs on this crystal, with any search of magnetic orders. A method with structure_from starts from that ground state, whose runs its time leaves out, and so does one with relaxed_again_from, which then relaxes the crystal by its own method. Runs on elements and free atoms, which many crystals share, are mostly left out too. Machines differ, so like runs' times can differ severalfold. K-points are counted before symmetry."], "calculated": {"learned potentials": [{"method": "MACE-MPA-0 (a learned potential that was trained on PBE), at its own relaxed structure and not DFT's", "program": "UPET 0.3.1; MACE 0.3.16; ASE 3.30", "values": {"formation energy": -0.989}, "vCPU_hours": 0.18, "longest_run": "The learned potentials MACE-MPA-0, PET-MAD, PET-OMat and PET-OMATPES, relaxation in each (1 atom): 28 s on 4 vCPUs (AMD EPYC)", "time_is_shared_with": ["PET-MAD", "PET-OMATPES", "PET-OMat"]}, {"method": "PET-MAD (a learned potential that was trained on r²SCAN), at its own relaxed structure and not DFT's", "program": "UPET 0.3.1; MACE 0.3.16; ASE 3.30", "values": {"formation energy": -1.074}, "vCPU_hours": 0.18, "longest_run": "The learned potentials MACE-MPA-0, PET-MAD, PET-OMat and PET-OMATPES, relaxation in each (1 atom): 28 s on 4 vCPUs (AMD EPYC)", "time_is_shared_with": ["PET-OMATPES", "PET-OMat", "MACE-MPA-0"]}, {"method": "PET-OMat (a learned potential that was trained on PBE), at its own relaxed structure and not DFT's", "program": "UPET 0.3.1; MACE 0.3.16; ASE 3.30", "values": {"formation energy": -0.996}, "vCPU_hours": 0.18, "longest_run": "The learned potentials MACE-MPA-0, PET-MAD, PET-OMat and PET-OMATPES, relaxation in each (1 atom): 28 s on 4 vCPUs (AMD EPYC)", "time_is_shared_with": ["PET-MAD", "PET-OMATPES", "MACE-MPA-0"]}, {"method": "PET-OMATPES (a learned potential that was trained on r²SCAN), at its own relaxed structure and not DFT's", "program": "UPET 0.3.1; MACE 0.3.16; ASE 3.30", "values": {"formation energy": -1.087}, "vCPU_hours": 0.18, "longest_run": "The learned potentials MACE-MPA-0, PET-MAD, PET-OMat and PET-OMATPES, relaxation in each (1 atom): 28 s on 4 vCPUs (AMD EPYC)", "time_is_shared_with": ["PET-MAD", "PET-OMat", "MACE-MPA-0"]}], "the local density approximation": [{"method": "LDA", "program": "our DFT code", "notes": ["Its PAW files were made for PBE, and in tests two programs' LDA formation energies typically differed by 0.01 eV per atom, and by 0.02 in oxides."], "values": {"formation energy": -1.025}, "vCPU_hours": 0.037, "longest_run": "Our DFT code, LDA single point with band energies (5 atoms, 800 k-points, bands at 330 k-points): 7 s on 4 vCPUs (AMD EPYC)"}], "GGAs": [{"method": "AM05", "program": "VASP 6.6.1", "values": {"formation energy": -0.965}}, {"method": "BLYP", "program": "our DFT code", "values": {"formation energy": -1.098}, "vCPU_hours": 0.034, "longest_run": "Our DFT code, BLYP single point with band energies (5 atoms, 486 k-points, bands at 250 k-points): 7 s on 4 vCPUs (AMD EPYC)"}, {"method": "PBE", "program": "VASP 6.6.1", "values": {"formation energy": -0.992}}, {"method": "PBE", "program": "our DFT code", "values": {"formation energy": -0.987}, "vCPU_hours": 0.042, "longest_run": "Our DFT code, PBE relaxation (5 atoms, 1,152 k-points, 4 steps): 7 s on 4 vCPUs (AMD EPYC)"}, {"method": "PBEsol", "program": "our DFT code", "values": {"formation energy": -0.989}, "vCPU_hours": 0.041, "longest_run": "Our DFT code, PBEsol relaxation (5 atoms, 1,152 k-points, 4 steps): 7 s on 4 vCPUs (AMD EPYC)"}, {"method": "PBEsol", "program": "VASP 6.6.1", "values": {"formation energy": -0.997}}, {"method": "revPBE", "program": "our DFT code", "values": {"formation energy": -0.983}, "vCPU_hours": 0.043, "longest_run": "Our DFT code, revPBE relaxation (5 atoms, 1,152 k-points, 4 steps): 7 s on 4 vCPUs (AMD EPYC)"}, {"method": "RPBE", "program": "our DFT code", "values": {"formation energy": -0.98}, "vCPU_hours": 0.044, "longest_run": "Our DFT code, RPBE relaxation (5 atoms, 1,152 k-points, 4 steps): 7 s on 4 vCPUs (AMD EPYC)"}], "GGAs with dispersion forces": [{"method": "BEEF-vdW", "program": "VASP 6.6.1", "values": {"formation energy": -0.936}, "notes_on_the_results": {"notes": ["Its formation energy is from fcc Pt (space group Fm-3m, ferromagnetic in BEEF-vdW, unlike the real metal) and fcc Al (space group Fm-3m)."]}}, {"method": "optB86b-vdW", "program": "VASP 6.6.1", "values": {"formation energy": -0.989}}, {"method": "optB88-vdW", "program": "VASP 6.6.1", "values": {"formation energy": -1.03}}, {"method": "PBE+D3", "program": "our DFT code", "values": {"formation energy": -0.956}, "vCPU_hours": 0.044, "longest_run": "Our DFT code, PBE+D3 relaxation (5 atoms, 1,152 k-points, 4 steps): 7 s on 4 vCPUs (AMD EPYC)"}, {"method": "rev-vdW-DF2", "program": "VASP 6.6.1", "values": {"formation energy": -0.996}}, {"method": "revPBE+D3", "program": "our DFT code", "values": {"formation energy": -0.923}, "vCPU_hours": 0.047, "longest_run": "Our DFT code, revPBE+D3 relaxation (5 atoms, 1,152 k-points, 4 steps): 7 s on 4 vCPUs (AMD EPYC)"}, {"method": "rVV10", "program": "VASP 6.6.1", "values": {"formation energy": -0.931}}, {"method": "vdW-DF-cx", "program": "VASP 6.6.1", "values": {"formation energy": -0.98}}, {"method": "vdW-DF2", "program": "VASP 6.6.1", "values": {"formation energy": -1.001}}, {"method": "vdW-DF3-opt2", "program": "VASP 6.6.1", "values": {"formation energy": -0.996}}, {"method": "BEEF-vdW, with its ensemble's spread", "program": "VASP 6.6.1", "relaxed_again_from": "r²SCAN", "uncertainty_of_the_calculation": {"formation energy": 0.17}, "values": {"formation energy": -0.936}}], "meta-GGAs": [{"method": "LAK", "program": "VASP 6.6.1", "notes": ["Its formation energy is from fcc Pt (space group Fm-3m, ferromagnetic in LAK, unlike the real metal) and fcc Al (space group Fm-3m)."], "values": {"formation energy": -1.043}}, {"method": "MS2", "program": "VASP 6.6.1", "values": {"formation energy": -0.99}}, {"method": "OFR2", "program": "VASP 6.6.1", "notes": ["In our tests this functional took one or more elements, which it isn't run on, to energies that seem too low by over 0.1 eV per atom. A compound could do the same."], "values": {"formation energy": -1.02}}, {"method": "revTPSS", "program": "VASP 6.6.1", "notes": ["In our tests this functional took one or more elements, which it isn't run on, to energies that seem too low by over 0.1 eV per atom. A compound could do the same."], "values": {"formation energy": -0.924}}, {"method": "r²SCAN", "program": "our DFT code", "values": {"formation energy": -1.082, "cohesive energy": 5.51}, "vCPU_hours": 0.081, "longest_run": "Our DFT code, r²SCAN single point with band energies (5 atoms, 800 k-points, bands at 330 k-points): 10 s on 4 vCPUs (AMD EPYC)"}, {"method": "r²SCAN", "program": "VASP 6.6.1", "values": {"formation energy": -1.089, "cohesive energy": 5.51}}, {"method": "r²SCAN", "program": "ABINIT 10.8.3", "values": {"formation energy": -1.09}}, {"method": "r²SCAN+D3", "program": "our DFT code", "values": {"formation energy": -1.067}, "vCPU_hours": 0.063, "longest_run": "Our DFT code, r²SCAN+D3 single point with band energies (5 atoms, 800 k-points, bands at 330 k-points): 9 s on 4 vCPUs (AMD EPYC)"}, {"method": "r²SCAN+D4", "program": "our DFT code", "values": {"formation energy": -1.073}, "vCPU_hours": 0.062, "longest_run": "Our DFT code, r²SCAN+D4 single point with band energies (5 atoms, 800 k-points, bands at 330 k-points): 9 s on 4 vCPUs (AMD EPYC)"}, {"method": "r²SCAN+rVV10", "program": "our DFT code", "values": {"formation energy": -1.051, "cohesive energy": 5.75}, "vCPU_hours": 0.069, "longest_run": "Our DFT code, r²SCAN+rVV10 relaxation (5 atoms, 525 k-points, 6 steps): 6 s on 4 vCPUs (AMD EPYC)"}, {"method": "r²SCAN-L", "program": "VASP 6.6.1", "notes": ["In our tests this functional took one or more elements, which it isn't run on, to energies that seem too low by over 0.1 eV per atom. A compound could do the same."], "values": {"formation energy": -0.988}}, {"method": "SCAN", "program": "VASP 6.6.1", "notes": ["Its formation energy is from fcc Pt (space group Fm-3m, ferromagnetic in SCAN, unlike the real metal) and fcc Al (space group Fm-3m)."], "values": {"formation energy": -1.281}}, {"method": "r²SCAN+rVV10, corrected for spin–orbit coupling", "program": "our DFT code", "structure_from": "r²SCAN+rVV10", "spin_orbit_shift_from": {"formation energy": "r²SCAN+rVV10+SOC in our DFT code", "cohesive energy": "r²SCAN+rVV10+SOC in our DFT code"}, "values": {"formation energy": -1.032, "cohesive energy": 5.51}, "vCPU_hours": 0.027, "longest_run": "Our DFT code, r²SCAN+rVV10+SOC single point with density of states (5 atoms, 288 k-points, 2,304-point k-mesh for the density of states): 6 s on 16 vCPUs (AMD EPYC)"}, {"method": "r²SCAN, corrected for spin–orbit coupling", "program": "our DFT code", "structure_from": "r²SCAN", "spin_orbit_shift_from": {"formation energy": "r²SCAN+SOC in our DFT code", "cohesive energy": "r²SCAN+SOC in our DFT code"}, "values": {"formation energy": -1.064, "cohesive energy": 5.28}, "vCPU_hours": 0.036, "longest_run": "Our DFT code, r²SCAN+SOC single point with density of states (5 atoms, 288 k-points, 2,304-point k-mesh for the density of states): 8 s on 16 vCPUs (AMD EPYC)"}], "hybrid functionals": [{"method": "B3LYP", "program": "our DFT code", "values": {"formation energy": -1.247}, "vCPU_hours": 1.4, "longest_run": "Our DFT code, B3LYP single point (5 atoms, 144 k-points, spin-polarised): 2.4 min on 16 vCPUs (AMD EPYC)", "notes_on_the_results": {"notes": ["Its formation energy is from fcc Pt (space group Fm-3m, ferromagnetic in the lowest state that our search found in B3LYP, unlike the real metal) and fcc Al (space group Fm-3m)."]}}, {"method": "HSE06", "program": "our DFT code", "notes": ["Its formation energy is from fcc Pt (space group Fm-3m, ferromagnetic in the lowest state that our search found in HSE06, unlike the real metal; the moments lower it by about 40 meV per atom) and fcc Al (space group Fm-3m)."], "values": {"formation energy": -1.15}, "vCPU_hours": 0.41, "longest_run": "Our DFT code, HSE06 relaxation (5 atoms, 144 k-points, 4 steps): 30 s on 16 vCPUs (AMD EPYC)"}, {"method": "HSE06", "program": "VASP 6.6.1", "notes": ["Its formation energy is from fcc Pt (space group Fm-3m, ferromagnetic in the lowest state that our search found in HSE06, unlike the real metal; the moments lower it by about 40 meV per atom) and fcc Al (space group Fm-3m)."], "values": {"formation energy": -1.159}}, {"method": "HSE06+D3", "program": "our DFT code", "values": {"formation energy": -1.109}, "vCPU_hours": 0.41, "longest_run": "Our DFT code, HSE06+D3 relaxation (5 atoms, 144 k-points, 5 steps): 38 s on 16 vCPUs (AMD EPYC)", "notes_on_the_results": {"notes": ["Its formation energy is from fcc Pt (space group Fm-3m, ferromagnetic in the lowest state that our search found in HSE06+D3, unlike the real metal; the moments lower it by about 40 meV per atom) and fcc Al (space group Fm-3m)."]}}, {"method": "HSEsol", "program": "our DFT code", "values": {"formation energy": -1.157}, "vCPU_hours": 0.39, "longest_run": "Our DFT code, HSEsol relaxation (5 atoms, 144 k-points, 5 steps): 32 s on 16 vCPUs (AMD EPYC)", "notes_on_the_results": {"notes": ["Its formation energy is from fcc Pt (space group Fm-3m, ferromagnetic in the lowest state that our search found in HSEsol, unlike the real metal) and fcc Al (space group Fm-3m)."]}}, {"method": "PBE0", "program": "our DFT code", "values": {"formation energy": -1.174}, "vCPU_hours": 0.56, "longest_run": "Our DFT code, PBE0 single point (5 atoms, 144 k-points, spin-polarised): 41 s on 16 vCPUs (AMD EPYC)", "notes_on_the_results": {"notes": ["Its formation energy is from fcc Pt (space group Fm-3m, ferromagnetic in the lowest state that our search found in PBE0, unlike the real metal) and fcc Al (space group Fm-3m)."]}}, {"method": "r²SCANh", "program": "our DFT code", "values": {"formation energy": -1.159}, "vCPU_hours": 0.46, "longest_run": "Our DFT code, r²SCANh single point (5 atoms, 144 k-points, spin-polarised): 28 s on 16 vCPUs (AMD EPYC)", "notes_on_the_results": {"notes": ["Its formation energy is from fcc Pt (space group Fm-3m, ferromagnetic in the lowest state that our search found in r²SCANh, unlike the real metal) and fcc Al (space group Fm-3m)."]}}, {"method": "HSE06, corrected for spin–orbit coupling", "program": "our DFT code", "structure_from": "HSE06", "spin_orbit_shift_from": {"formation energy": "r²SCAN+SOC in our DFT code"}, "notes": ["Its formation energy is from fcc Pt (space group Fm-3m, ferromagnetic in the lowest state that our search found in HSE06, unlike the real metal; the moments lower it by about 40 meV per atom) and fcc Al (space group Fm-3m)."], "values": {"formation energy": -1.132}, "vCPU_hours": 0.084, "longest_run": "Our DFT code, r²SCAN+SOC single point with density of states (5 atoms, 288 k-points, 2,304-point k-mesh for the density of states): 19 s on 16 vCPUs (AMD EPYC)"}], "the RPA": [{"method": "RPA", "program": "VASP 6.6.1", "structure_from": "r²SCAN", "uncertainty_of_the_calculation": {"formation energy": 0.03, "cohesive energy": 0.11}, "notes": ["The RPA's orbitals, r²SCAN's and not PBEsol's, were chosen here partly because they matched measured energies and volumes slightly better, in tests that may have included this crystal."], "values": {"formation energy": -1.04, "cohesive energy": 5.21}}]}, "without_a_value": [{"methods": ["AFQMC on cohesion, on r²SCAN in our DFT code"], "why": "Our set-up doesn't run it: As it's set up here, AFQMC walks closed shells at one k-point, so it takes only an insulator without moments, and this crystal isn't one."}, {"methods": ["diffusion Monte Carlo on cohesion, on r²SCAN in our DFT code"], "why": "Our set-up doesn't run it: As it's set up here, diffusion Monte Carlo takes only an insulator without moments, and this crystal isn't one."}]}